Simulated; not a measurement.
{"formula": "ScAuGaAl", "space_group": "Pmmm", "property": "relaxed structure and formation energy", "method": {"name": "r²SCAN", "program": "our DFT code", "known_error": "On alloys and other crystals with few anions or none in our tests, it missed measured formation enthalpies by 0.05 eV per atom and volumes by 1.5% on average. Its competing phases and elements may have used any of our builds. Put on one zero, their energies agreed within 0.13 meV per atom in nine of ten, but about one magnetic run in fifty ended in another state."}, "notes": ["A learned potential took the relaxation's first steps, and DFT finished it. No distortion of lower symmetry was looked for, except any that an order of spins or orbitals brings, so the crystal may be unstable against one.", "The values with spin–orbit coupling rest on a further run, with no atom moved. All the others leave it out. In our tests on six compounds, our DFT code and VASP differed by 0.01 eV per atom on average in the coupling's effect on the formation energy.", "The hull is built from a list of measured and predicted phases of these elements, in the same method. Most of those were relaxed by a learned potential and then loosely by DFT, which in a few left the potential's cell as it was.", "In our tests the cohesive energies of 22 transition metals missed by 0.4 eV per atom on average, and a compound carries its elements' errors in proportion.", "The states at the Fermi level are averaged over about 0.1 eV.", "The formation energy is relative to hcp Sc (ferromagnetic in r²SCAN, unlike the real metal; the moments lower that metal by about 40 meV per Sc atom), fcc Au, α-Ga and fcc Al.", "Our list of phases has no other structure of this formula, so none was compared."], "values": {"formation_energy_eV_per_atom": -0.588, "energy_above_hull_meV_per_atom": 106, "cohesive_energy_eV_per_atom": 4.06, "band_gap_eV": 0.0, "states_at_fermi_level_per_eV_per_atom": 0.36, "unenhanced_sommerfeld_coefficient_mJ_per_K2_per_mol_of_atoms": 0.85, "density_g_per_cm3": 8.16, "volume_Å3_per_atom": 17.22, "magnetic_order": "none", "formation_energy_with_spin_orbit_eV_per_atom": -0.603, "band_gap_with_spin_orbit_eV": 0.0, "states_at_fermi_level_with_spin_orbit_per_eV_per_atom": 0.36, "dimensions_of_bonding": 3, "is_polar": false, "nearest_neighbours_Å": {"Au–Al": 2.87, "Sc–Ga": 2.87}, "neighbours": {"Sc": "4 Ga at 2.87 Å, 4 Au at 2.90 Å and 4 Al at 2.93 Å [cuboctahedron]", "Au": "4 Al at 2.87 Å, 4 Sc at 2.90 Å and 4 Ga at 2.93 Å [cuboctahedron]", "Ga": "4 Sc at 2.87 Å, 4 Al at 2.90 Å and 4 Au at 2.93 Å [cuboctahedron]", "Al": "4 Au at 2.87 Å, 4 Ga at 2.90 Å and 4 Sc at 2.93 Å [cuboctahedron]"}, "lowest_mixture_of_other_formulas": [{"formula": "Sc2AuGa3", "space_group": "P3m1", "share_of_atoms": 0.5, "formation_energy_eV_per_atom": -0.734, "structure_is_by_analogy": true}, {"formula": "AuAl2", "space_group": "Fm-3m", "share_of_atoms": 0.25, "formation_energy_eV_per_atom": -0.483, "structure_is_from": "the Materials Project"}, {"formula": "ScAuAl", "space_group": "P-62c", "share_of_atoms": 0.25, "formation_energy_eV_per_atom": -0.824, "structure_is_from": "the Materials Project"}], "energy_above_that_mixture_meV_per_atom": 106}, "structure": {"cell": {"a": 4.006, "b": 4.098, "c": 4.196}, "sites": [["Sc", "1a", 0, 0, 0], ["Au", "1d", 0.5, 0, 0.5], ["Ga", "1f", 0.5, 0.5, 0], ["Al", "1g", 0, 0.5, 0.5]], "relaxed_in": "r²SCAN", "before_relaxation": {"source": "a calculated one from the Alexandria database", "space_group": "Pmmm", "cell": {"a": 4.066, "b": 4.103, "c": 4.23}, "sites": [["Sc", "1a", 0, 0, 0], ["Au", "1d", 0.5, 0, 0.5], ["Ga", "1f", 0.5, 0.5, 0], ["Al", "1g", 0, 0.5, 0.5]]}}, "notes_on_the_results": {"notes": ["No lower state came from starting with parallel or opposed spins."]}, "run_times": {"relaxation_and_ground_state": ["The learned potential PET-MAD, first guess at the structure, which DFT may not use (4 atoms): 13 s on 4 vCPUs (Intel Xeon).", "Our DFT code, r²SCAN single point, 9 runs: from 5 s (4 atoms, 432 k-points, light settings) to 17 s (8 atoms, 216 k-points, spin-polarised, light settings) on 4 vCPUs (AMD EPYC), summing to 1.8 min.", "Our DFT code, r²SCAN relaxation (4 atoms, 588 k-points, 4 steps): 14 s on 4 vCPUs (AMD EPYC).", "Our DFT code, r²SCAN relaxation (4 atoms, 3,120 k-points, 5 steps): 15 s on 16 vCPUs (AMD EPYC).", "Our DFT code, r²SCAN single point with band energies (4 atoms, 640 k-points, bands at 498 k-points): 14 s on 4 vCPUs (AMD EPYC).", "Our DFT code, r²SCAN single point with density of states (4 atoms, 2,000 k-points): 18 s on 4 vCPUs (AMD EPYC).", "Our DFT code, r²SCAN+SOC single point with density of states (4 atoms, 2,000 k-points): 20 s on 16 vCPUs (AMD EPYC).", "Together these used 20 vCPU-minutes."]}}